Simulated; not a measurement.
{"formula": "LiP", "space_group": "P2_12_12_1", "property": "relaxed structure and formation energy", "method": {"name": "r²SCAN", "program": "dft", "known_error": "On compounds other than oxides and halides in our tests, it missed measured formation enthalpies by 0.06 eV per atom and volumes by 1.6% on average. Its competing phases and elements may have used any of our builds. Put on one zero, their energies agreed within 0.13 meV per atom in nine of ten, but about one magnetic run in fifty ended in another state."}, "notes": ["A learned potential took the relaxation's first steps, and DFT finished it. No distortion of lower symmetry was looked for, except any that an order of spins or orbitals brings, so the crystal may be unstable against one.", "The hull is built from a list of measured and predicted phases of these elements, in the same method. Most of those were relaxed by a learned potential and then loosely by DFT, which in a few left the potential's cell as it was.", "A label such as Li1 counts that element's sites, in the structure's order.", "The formation energy is relative to bcc Li and black P (measured enthalpies usually start from red P or else from white P, which lies higher).", "The gap in r²SCAN is typically 20 to 30% too narrow, by our tests."], "caution": "Some of these results are doubtful; see the notes after them.", "structure": {"cell": {"a": 4.915, "b": 5.63, "c": 9.258}, "sites": [["Li", "4a", 0.1307, 0.1036, 0.0658], ["Li", "4a", 0.1569, 0.2178, 0.7539], ["P", "4a", 0.1199, 0.1637, 0.3672], ["P", "4a", 0.1369, 0.5376, 0.9519]], "relaxed_in": "r²SCAN", "before_relaxation": {"source": "a calculated one from the Alexandria database", "space_group": "P2_12_12_1", "cell": {"a": 4.926, "b": 5.638, "c": 9.271}, "sites": [["Li", "4a", 0.1307, 0.1047, 0.066], ["Li", "4a", 0.1559, 0.2183, 0.7538], ["P", "4a", 0.1193, 0.1629, 0.3665], ["P", "4a", 0.1374, 0.537, 0.9517]]}}, "values": {"formation_energy_eV_per_atom": -0.605, "energy_above_hull_meV_per_atom": 7, "cohesive_energy_eV_per_atom": 3.09, "band_gap_eV": 1.26, "gap_is_direct": false, "least_direct_gap_eV": 1.42, "density_g_per_cm3": 1.97, "volume_Å3_per_atom": 16.01, "magnetic_order": "none", "dimensions_of_bonding": 3, "is_polar": false, "nearest_neighbours_Å": {"P–P": 2.21, "Li–P": 2.56}, "neighbours": {"Li1": "6 P at 2.56 to 2.83 Å and 1 Li at 2.72 Å [2 more P at 3.36 to 3.44 Å]", "Li2": "5 P at 2.57 to 2.94 Å and 1 Li at 2.72 Å [1 more P at 3.28 Å]", "P1": "2 P at 2.21 Å (107° apart) and 6 Li at 2.62 to 2.94 Å", "P2": "2 P at 2.21 Å (109° apart) and 5 Li at 2.56 to 2.66 Å"}, "lowest_mixture_of_other_formulas": [{"formula": "LiP2", "space_group": "P2_1/c", "share_of_atoms": 0.6, "formation_energy_eV_per_atom": -0.474, "structure_is_by_analogy": true}, {"formula": "Li3P", "space_group": "P6_3/mmc", "share_of_atoms": 0.4, "formation_energy_eV_per_atom": -0.799, "structure_is_from": "the Materials Project"}], "energy_above_that_mixture_meV_per_atom": -1}, "measured": ["Measured on LiP (LiAs type, P21/c): density 2.022 g/cm³ (single crystal, X-ray density, X-ray diffraction).", "Measured on LiP (P21/c): volume 15.58 Å³/atom (diffraction)."], "notes_on_the_results": {"notes": ["Through its 6 P, Li1 shares a face with 1 Li, edges with 6 Li, and corners with 12 Li (Li–P–Li 89 to 169°). Through its 5 P, Li2 shares a face with 1 Li, edges with 6 Li, and corners with 8 Li (Li–P–Li 89 to 169°).", "The crystal lies 7 meV per atom above another structure of this formula, a measured one (COD 9015447) in space group P2_1/c. That structure has a formation energy of −0.612 eV per atom and 15.7 Å³ per atom, and is listed with 16 atoms in its primitive cell. On its own mesh of k-points, that structure's gap is 1.2 eV in r²SCAN.", "No moments survive from a start with parallel spins.", "The band gap is indirect, from a point near k = (0, 0.29, 0) to a point near k = (0.08, 0, 0). The least direct gap lies at a point near k = (0, 0.28, 0). Here k is in the reciprocal axes of the conventional cell."]}, "run_times": {"relaxation_and_ground_state": ["The learned potential PET-MAD, first guess at the structure, which DFT may not use (16 atoms): 11 s on 4 vCPUs (Intel Xeon).", "r²SCAN single point, 2 runs (16 atoms): 18 s (150 k-points) and 21 s (36 k-points, spin-polarised) on 4 vCPUs (Intel Xeon).", "r²SCAN relaxation (16 atoms, 36 k-points, 7 steps): 19 s on 4 vCPUs (Intel Xeon).", "r²SCAN single point with band energies (16 atoms, 36 k-points, bands at 71 k-points): 9 s on 16 vCPUs (Intel Xeon).", "r²SCAN single point with band energies, 2 runs (16 atoms, 36 k-points): 9 s (bands at 15 k-points) and 9 s (bands at 7 k-points) on 4 vCPUs (Intel Xeon).", "Together these used 8.2 vCPU-minutes."]}}